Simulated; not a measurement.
{"formula": "MgCr2O6", "space_group": "C2/m", "property": "magnetic ground state among collinear orders", "method": {"name": "r²SCAN+U (U = 1 eV on Cr)", "program": "dft", "known_error": "On oxides and halides with a U in our tests, it told rightly whether a magnet has a net moment or is an antiferromagnet in 158 of 184, missed measured ordered moments by 0.3 μB on average, and gave an order to 10 of 11 that really have none. Its competing phases and elements may have used any of our builds. Put on one zero, their energies agreed within 0.13 meV per atom in nine of ten, but about one magnetic run in fifty ended in another state."}, "notes": ["The moments are spins alone, and a site's is that within a sphere whose radius is about 0.4 of its atom's shortest bond.", "A label such as O1 counts that element's sites, in the structure's order."], "caution": "Some of these results are doubtful; see the notes after them.", "structure": {"cell": {"a": 9.791, "b": 3.559, "c": 6.594, "beta": 102.49}, "sites": [["Mg", "2a", 0, 0, 0], ["Cr", "4i", 0.2406, 0, 0.6782], ["O", "4i", 0.094, 0, 0.7468], ["O", "4i", 0.2298, 0, 0.3862], ["O", "4i", 0.3803, 0, 0.8815]], "relaxed_in": "r²SCAN+U (U = 1 eV on Cr)", "starting_structure": "a calculated one from the Alexandria database"}, "values": {"magnetic_order": "antiferromagnetic", "kind_of_order_is_decided_in_this_method": false, "net_moment_μB_per_formula_unit": 0.0, "site_moments_μB": {"Cr": [0.82, -0.82], "O1": [0.11, -0.11]}, "list_of_orders": [{"order": "the ground state's order (spins opposed in none of the Cr–Cr pairs at 2.99 Å, none at 3.56 Å, all at 4.57 Å and none at 4.79 Å)", "energy_meV_per_magnetic_atom": -0.6}, {"order": "parallel spins", "energy_meV_per_magnetic_atom": 0}, {"order": "spins opposed in none of the Cr–Cr pairs at 2.99 Å, none at 3.56 Å, none at 4.57 Å and all at 4.79 Å", "energy_meV_per_magnetic_atom": 0.4}, {"order": "spins opposed in none of the Cr–Cr pairs at 2.99 Å, none at 3.56 Å, all at 4.57 Å and all at 4.79 Å", "energy_meV_per_magnetic_atom": 2.3}, {"order": "spins opposed in half of the Cr–Cr pairs at 2.99 Å, all at 3.56 Å, half at 4.57 Å and none at 4.79 Å", "energy_meV_per_magnetic_atom": 21}]}, "ground_state": {"method": "r²SCAN+U", "program": "dft", "energy_above_hull_meV_per_atom": 122}, "notes_on_the_results": {"notes": ["By their coarse meshes of k-points, the list's energies can be several meV off.", "Another structure of this formula, one from Alexandria in space group Amm2, lies 38 meV per atom below the crystal.", "The magnetic order is undecided, since the lowest states are too close to rank with confidence. One of them has a net moment of 2.0 μB per formula unit, and the values are for another. Spins are parallel out to 3.56 Å, and opposed in all of the Cr–Cr pairs at 4.57 Å and in none at 4.79 Å. The spins form (001) layers 2.3 to 4.1 Å apart, two up and two down. The pairs that O bridges at over 140° are Cr–O–Cr at 3.56 Å (145°), all parallel.", "This is the lowest state found from 13 collinear starts. The list's distances and energies, per Cr, are from rougher runs with fewer k-points, on the structure relaxed from parallel spins. With the full k-points, and relaxed only where that promised a gain, this state lies 0.6 meV per Cr below parallel spins. Relaxing this order promised next to no gain, so its structure is the one to which the parallel start relaxed. The gap depends on the order: in r²SCAN+U and on the same k-points, another state, with a net moment of 2.0 μB per formula unit, has a gap that is 0.09 eV narrower. The list leaves out further states, from +7.4 up.", "The electrons with a U may settle in several states, and this is the lowest that a search found in this cell.", "In our tests on oxides of tetravalent or pentavalent Cr, so narrow a gap in r²SCAN with a U was typically a quarter of HSE06's. So it may be several times too narrow, though the only one that we could set against measurement was too wide."]}}